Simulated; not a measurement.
{"formula": "La3Co", "space_group": "Pnma", "property": "vacancy", "of": {"defect": "Co vacancy", "charge": 0}, "method": {"name": "r²SCAN supercell, relaxed in a fixed cell", "program": "dft", "known_error": "In 25 pure metals the vacancy's energy was 0.3 eV from the measured one on average and up to 1.1 eV off; no alloy or metallic compound was checked, and of magnetic compounds only two oxides, whose O vacancies were 0.3 and 0.9 eV too high."}, "notes": ["The remaining notes are on the crystal's structure and ground state.", "r²SCAN puts the magnetic metals Cr, Fe and Co too low in energy beside many of their compounds, so one that has been made can seem unstable, most of all where that element is among its competing phases."], "caution": "The crystal's structure or ground state is in some doubt; see the notes after the results.", "values": {"formation_energy_with_its_atom_put_in_its_element_eV": null, "element_as": null, "change_of_net_moment_muB": null}, "structure": {"cell": {"a": 7.027, "b": 10.043, "c": 6.788}, "sites": [["La", "4c", 0.0777, 0.25, 0.1294], ["La", "8d", 0.1451, 0.0681, 0.672], ["Co", "4c", 0.3658, 0.25, 0.9526]], "relaxed_in": "r²SCAN", "starting_structure": "a calculated one from the Materials Project"}, "ground_state": {"method": "r²SCAN", "program": "dft", "energy_above_hull_meV_per_atom": 29, "magnetic_order": "ferromagnetic"}, "notes_on_the_results": {"notes": ["Its energy isn't settled. Its run on the final, finer k-points didn't finish, which leaves only its energy on the relaxation's. In a supercell of 48 atoms that repeats every 9.8 Å, the calculation gave 0.29 eV for the vacancy, against ferromagnetic fcc Co (space group Fm-3m, lower in r²SCAN than its usual form). The cell's net moment changed by +0.77 μB. A lone vacancy's energy in this crystal may be very different, so nothing here counts as a value. A learned potential (PET-OMat) gave DFT its first guess.", "The remaining notes are on the crystal's structure and ground state.", "DFT often gives a metal weak moments that the real one lacks, so this one's may not be real."]}, "run_times": {"this_property": ["The learned potential PET-OMat, relaxations of a supercell with a vacancy (47 atoms, 1 defect position): 33 s on 16 vCPUs (AMD EPYC).", "r²SCAN relaxation in a fixed cell, 2 runs (12 k-points, spin-polarised): 5.1 min (48 atoms, 5 steps) and 6.1 min (47 atoms, 7 steps) on 16 vCPUs (AMD EPYC).", "r²SCAN single point, 3 runs (spin-polarised): from 2.4 min (16 atoms, 288 k-points) to 19 min (47 atoms, 12 k-points) on 16 vCPUs (AMD EPYC), summing to 24 min.", "r²SCAN single point (16 atoms, 36 k-points, spin-polarised): 71 s on 4 vCPUs (AMD EPYC).", "r²SCAN single point, unfinished (47 atoms, 96 k-points, spin-polarised): 5.0 h on 16 vCPUs (AMD EPYC).", "Together these used 90 vCPU-hours.", "Its runs, timed or not, include those on the perfect crystal, but not any shared ones behind its element's energy."]}}